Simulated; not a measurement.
{"material": "amorphous SiO₂/largely crystalline HfO₂ with an oxide layer of 75% In and 25% Lu", "family": "dipole layers between amorphous silica and largely crystalline hafnia", "design": {"dopant": "In", "codopant": "Lu", "share": 25}, "added_cations_1e14_per_cm2": {"In": 5.44, "Lu": 1.81}, "method": "Learned potentials made this structure. NEP89 quenched the two films, and PET-MAD relaxed them, and then, with every mass set to 25 u, melted the middle of the stack at 5000 K, held it at 3200 K for 4.5 ps, cooled it to 1400 K in 9 ps and then to 100 K, and relaxed it. r²SCAN at 500 eV (PAW, Γ point, dipole correction) then relaxed it for up to 12 steps, towards 0.12 eV/Å. Atoms tagged 0 stayed where the potentials put them, and those tagged 2 moved as one body. The undoped stacks' and crystalline oxides' values were calculated beforehand in the DFT code, with the same PAW files. A threshold shift is the vacuum step of a blank, which is the same stack with a layer of HfO₂, less this stack's.", "check_against_measurements": "This method missed its check: for six elements, differences between mean shifts were 0.32 V off, where 0.25 was allowed and predicting no change gives 0.44. That supports a large change's direction, and not its size. The other quantities are unchecked. No measured shift was compared for In. No measured shift was compared for Lu.", "limits": "There is no silicon channel, gate metal or fixed charge, and the layer was put at the interface by hand. The potentials have no explicit long-range electrostatics. PET-MAD's energies favour large dipoles more than r²SCAN's do, so it probably exaggerates differences between layers. The slab's free faces can set its gap. The melt's height is fixed by an assumed volume for each oxide, which the added thickness mostly repeats.", "note": "This is one small glass. Its step scatters from glass to glass by 0.6 to 1.2 V, depending on the layer, so only the mean of many is a prediction. A state's shares are as the DFT code divides it among the atoms, and another division would give other shares.", "zero_of_the_shifts": "The blank only adds HfO₂ to HfO₂, which should shift nothing, yet its vacuum step lies 0.26 ± 0.05 V from that of the stack with no layer, for an unknown cause. So the zero of these shifts is unsure by about that much, and those from the blank were mostly more negative than the measured ones. This layer's mean shift is negative from the blank and positive from the stack with no layer, so the calculation doesn't show which way it moves a threshold.", "threshold_shift_of_all_cells_V": {"mean": -0.205, "standard_error": 0.072, "cells": 127, "mean_from_the_stack_with_no_layer": 0.057}, "r2SCAN": {"vacuum_step_hafnia_less_silica_eV": -1.021, "slab_gap_eV": 2.492, "highest_filled_state_shares": {"O": 0.94, "Si": 0.0, "Hf": 0.06, "Lu": 0.0, "In": 0.0}, "lowest_empty_state_shares": {"O": 0.51, "Si": 0.01, "Hf": 0.04, "Lu": 0.0, "In": 0.44}, "threshold_shift_V": -0.654, "largest_force_left_eV_per_angstrom": 0.103, "dopants": {"In": {"effective_coordination_number": 4.71, "oxygen_bond_angstrom": 2.111, "share_of_its_oxygens_on_Si": 0.41, "share_of_its_oxygens_on_Hf": 0.55}, "Lu": {"effective_coordination_number": 5.3, "oxygen_bond_angstrom": 2.193, "share_of_its_oxygens_on_Si": 0.45, "share_of_its_oxygens_on_Hf": 0.55}}, "Si_O_Si_bridges": 43, "oxygens_on_one_Si": 10, "O_O_bonds": 0}, "structure_from_the_learned_potentials": {"cell_angstrom": [10.5, 10.5, 29.0], "elements": "O O O Si O O O Si Si Si O O O O Si O O O O O O O O O O Si Si O O O Si Si O Si O O Si O O O Si Si Si O Si O O Si O O O O O O O O Si O Si O O Si Si O Si O Si Si O Si O O O Hf O O Hf O O Hf O O O Hf O O Hf Hf Hf O O Hf Hf O O O Hf Hf O O O O O O O Hf O Hf Hf Hf O O O O O O O Hf O O Hf O O Hf O Hf O O O Hf Hf O Hf O O O O O O O O Hf Hf O Lu O O O In O O O O O In In O O In O In In Lu O", "tags": "10011101101011011000001010011010111000100000101001110010001011000011011122122111111212222111221121222212211112121222111122112111111121211222212111111111111111111111", "positions_angstrom": [[8.912, 1.86, 10.646], [8.244, 7.063, 5.144], [1.873, 1.411, 6.964], [4.198, 5.201, 11.537], [3.11, 6.082, 12.423], [2.266, 6.41, 10.177], [1.326, 9.439, 7.233], [7.43, 9.287, 11.412], [9.892, 2.658, 9.652], [7.905, 9.722, 8.44], [6.604, 8.038, 16.783], [9.821, 8.393, 6.422], [8.789, 9.721, 12.29], [0.208, 1.985, 12.926], [4.308, 3.884, 6.353], [1.978, 0.653, 11.696], [5.749, 3.066, 10.282], [9.495, 9.501, 8.769], [7.973, 9.884, 5.229], [5.726, 4.216, 5.629], [7.394, 2.097, 5.497], [3.8, 10.243, 7.458], [0.062, 9.893, 14.233], [7.485, 3.846, 7.546], [7.387, 5.924, 9.286], [7.238, 3.66, 5.933], [0.405, 1.994, 6.713], [0.86, 2.705, 10.394], [5.345, 6.171, 10.947], [1.698, 5.361, 7.7], [4.838, 10.488, 12.664], [2.68, 9.256, 8.08], [3.577, 4.258, 10.371], [2.473, 9.729, 11.199], [6.911, 2.715, 12.942], [7.784, 0.582, 7.559], [1.443, 4.853, 6.169], [3.001, 4.612, 5.658], [7.437, 7.691, 11.331], [8.394, 4.509, 5.154], [8.338, 4.94, 8.404], [3.43, 1.327, 7.353], [1.965, 6.646, 8.639], [0.536, 7.417, 8.696], [5.654, 2.817, 11.916], [4.382, 4.26, 7.957], [9.348, 4.191, 9.417], [0.031, 8.687, 7.825], [7.431, 8.528, 7.401], [2.367, 9.657, 9.605], [3.99, 9.515, 11.689], [4.957, 4.186, 12.603], [0.649, 3.451, 6.076], [0.347, 5.81, 5.366], [7.214, 9.828, 9.897], [4.195, 2.248, 6.266], [9.213, 5.822, 5.681], [9.158, 5.789, 7.308], [6.975, 6.205, 10.826], [9.852, 1.128, 5.833], [6.361, 10.0, 12.381], [1.385, 2.163, 11.841], [8.248, 0.815, 6.005], [3.086, 7.684, 8.02], [8.273, 8.459, 5.986], [10.147, 2.132, 8.108], [1.816, 6.852, 11.653], [4.405, 3.339, 9.317], [3.798, 1.894, 8.825], [9.136, 9.282, 13.915], [1.674, 8.44, 11.823], [4.739, 1.512, 12.106], [9.144, 0.946, 21.58], [5.22, 9.782, 22.281], [7.537, 5.852, 18.022], [3.947, 2.64, 23.478], [5.42, 6.103, 21.968], [9.89, 5.655, 19.78], [9.491, 7.85, 21.222], [3.878, 4.256, 19.426], [4.753, 2.7, 15.502], [9.166, 2.111, 14.975], [2.404, 3.223, 12.499], [2.84, 7.666, 23.224], [2.284, 9.656, 16.253], [1.052, 4.316, 21.785], [5.314, 2.57, 21.938], [7.774, 0.903, 23.116], [0.382, 6.312, 21.768], [4.832, 2.401, 19.775], [9.24, 8.897, 17.061], [5.627, 6.302, 17.475], [2.6, 4.319, 23.087], [3.401, 9.62, 23.673], [8.91, 3.835, 21.33], [7.216, 6.575, 20.94], [10.482, 2.514, 22.045], [3.63, 0.479, 19.555], [6.019, 8.051, 22.77], [6.868, 5.89, 23.465], [3.806, 4.223, 21.442], [6.334, 4.288, 21.561], [7.738, 3.098, 19.098], [8.734, 9.424, 23.078], [1.146, 8.261, 22.315], [9.64, 1.814, 18.745], [10.128, 10.138, 19.521], [7.374, 9.917, 16.666], [8.002, 5.003, 19.831], [7.995, 7.525, 22.639], [7.95, 10.031, 14.759], [9.143, 2.573, 23.598], [2.426, 4.415, 18.047], [1.469, 2.649, 23.65], [1.57, 6.074, 23.529], [1.124, 0.657, 22.11], [4.784, 9.46, 19.918], [0.659, 5.468, 18.28], [5.688, 0.542, 16.753], [4.79, 6.084, 19.648], [10.231, 9.753, 21.516], [3.874, 7.693, 21.566], [2.217, 9.53, 19.314], [6.331, 2.326, 17.843], [6.158, 10.46, 23.856], [3.765, 0.851, 15.879], [1.23, 7.452, 17.795], [0.201, 0.846, 17.24], [7.859, 0.835, 18.019], [3.247, 7.753, 19.537], [9.161, 3.873, 15.906], [7.853, 5.313, 14.929], [7.906, 4.216, 22.963], [0.457, 2.313, 20.062], [6.437, 0.842, 21.551], [1.929, 6.331, 20.08], [10.18, 4.452, 14.213], [6.668, 2.655, 23.446], [9.298, 5.949, 22.975], [3.824, 0.844, 21.602], [4.025, 5.931, 23.487], [0.526, 9.483, 17.88], [2.699, 1.039, 23.249], [10.097, 5.732, 16.626], [8.521, 7.02, 16.296], [2.255, 2.231, 15.404], [3.459, 1.325, 17.823], [5.203, 4.185, 17.94], [0.504, 1.195, 15.108], [4.381, 10.401, 14.189], [7.262, 3.236, 16.382], [5.053, 5.539, 15.73], [7.704, 5.211, 11.844], [10.108, 3.504, 17.686], [3.374, 4.072, 16.174], [1.589, 4.665, 13.625], [9.03, 7.688, 14.167], [2.288, 5.701, 15.317], [6.186, 4.029, 14.675], [3.938, 7.446, 17.642], [2.516, 7.618, 16.088], [9.075, 5.858, 13.162], [8.707, 1.54, 12.721], [0.56, 6.103, 12.299]]}, "structure_after_r2SCAN": {"cell_angstrom": [10.5, 10.5, 29.0], "elements": "O O O Si O O O Si Si Si O O O O Si O O O O O O O O O O Si Si O O O Si Si O Si O O Si O O O Si Si Si O Si O O Si O O O O O O O O Si O Si O O Si Si O Si O Si Si O Si O O O Hf O O Hf O O Hf O O O Hf O O Hf Hf Hf O O Hf Hf O O O Hf Hf O O O O O O O Hf O Hf Hf Hf O O O O O O O Hf O O Hf O O Hf O Hf O O O Hf Hf O Hf O O O O O O O O Hf Hf O Lu O O O In O O O O O In In O O In O In In Lu O", "tags": "10011101101011011000001010011010111000100000101001110010001011000011011122122111111212222111221121222212211112121222111122112111111121211222212111111111111111111111", "positions_angstrom": [[8.813, 1.803, 10.597], [8.244, 7.063, 5.144], [1.873, 1.411, 6.964], [4.089, 5.101, 11.493], [3.028, 5.954, 12.423], [2.244, 6.36, 10.174], [1.326, 9.439, 7.233], [7.414, 9.186, 11.365], [9.84, 2.609, 9.657], [7.905, 9.722, 8.44], [6.412, 7.66, 16.609], [9.821, 8.393, 6.422], [8.836, 9.418, 12.19], [0.179, 1.446, 12.822], [4.308, 3.884, 6.353], [2.216, 0.589, 11.664], [5.775, 3.154, 10.179], [9.495, 9.501, 8.769], [7.973, 9.884, 5.229], [5.726, 4.216, 5.629], [7.394, 2.097, 5.497], [3.8, 10.243, 7.458], [0.068, 9.367, 14.244], [7.485, 3.846, 7.546], [7.349, 5.96, 9.206], [7.238, 3.66, 5.933], [0.405, 1.994, 6.713], [0.783, 2.564, 10.445], [5.158, 6.076, 10.775], [1.698, 5.361, 7.7], [4.916, 10.498, 12.442], [2.68, 9.256, 8.08], [3.451, 4.113, 10.374], [2.62, 9.653, 11.142], [6.908, 2.658, 12.854], [7.784, 0.582, 7.559], [1.443, 4.853, 6.169], [3.001, 4.612, 5.658], [7.145, 7.622, 11.326], [8.394, 4.509, 5.154], [8.338, 4.94, 8.404], [3.43, 1.327, 7.353], [1.965, 6.646, 8.639], [0.536, 7.417, 8.696], [5.7, 2.828, 11.792], [4.382, 4.26, 7.957], [9.325, 4.17, 9.435], [0.031, 8.687, 7.825], [7.431, 8.528, 7.401], [2.292, 9.623, 9.584], [4.208, 9.475, 11.393], [4.911, 4.115, 12.531], [0.649, 3.451, 6.076], [0.347, 5.81, 5.366], [7.192, 9.751, 9.869], [4.195, 2.248, 6.266], [9.213, 5.822, 5.681], [9.158, 5.789, 7.308], [6.785, 6.156, 10.709], [9.852, 1.128, 5.833], [6.513, 10.154, 12.301], [1.354, 1.951, 11.849], [8.248, 0.815, 6.005], [3.086, 7.684, 8.02], [8.273, 8.459, 5.986], [10.147, 2.132, 8.108], [1.794, 6.809, 11.655], [4.379, 3.333, 9.297], [3.798, 1.894, 8.825], [9.101, 8.939, 13.819], [1.866, 8.395, 11.86], [4.784, 1.515, 11.902], [8.845, 0.501, 21.413], [4.921, 9.338, 22.114], [7.339, 5.487, 17.861], [3.648, 2.195, 23.311], [5.12, 5.658, 21.801], [9.634, 5.189, 19.571], [9.195, 7.404, 21.046], [3.696, 3.813, 19.266], [4.69, 2.379, 15.5], [9.136, 1.75, 14.833], [2.266, 3.06, 12.576], [2.541, 7.221, 23.057], [2.312, 9.337, 16.038], [0.753, 3.871, 21.618], [5.014, 2.125, 21.771], [7.475, 0.458, 22.949], [0.083, 5.868, 21.601], [4.609, 1.989, 19.671], [9.064, 8.49, 16.899], [5.416, 5.965, 17.386], [2.301, 3.874, 22.92], [3.102, 9.176, 23.506], [8.616, 3.401, 21.164], [6.933, 6.115, 20.77], [10.182, 2.069, 21.878], [3.484, 0.063, 19.378], [5.72, 7.607, 22.602], [6.569, 5.446, 23.298], [3.507, 3.778, 21.275], [6.035, 3.844, 21.394], [7.529, 2.696, 18.846], [8.435, 8.98, 22.911], [0.846, 7.816, 22.148], [9.385, 1.457, 18.518], [9.859, 9.683, 19.359], [7.235, 9.519, 16.472], [7.747, 4.562, 19.65], [7.696, 7.08, 22.472], [7.937, 9.761, 14.61], [8.844, 2.128, 23.43], [2.239, 4.014, 17.904], [1.17, 2.204, 23.483], [1.271, 5.63, 23.362], [0.825, 0.212, 21.942], [4.566, 9.02, 19.788], [0.463, 5.066, 18.121], [5.594, 0.139, 16.387], [4.508, 5.687, 19.493], [9.932, 9.308, 21.349], [3.574, 7.248, 21.399], [2.016, 9.185, 19.124], [6.083, 1.924, 17.531], [5.858, 10.015, 23.688], [3.651, 0.432, 15.679], [1.078, 7.092, 17.639], [0.054, 0.442, 17.089], [7.631, 0.43, 17.83], [2.962, 7.348, 19.377], [9.03, 3.522, 15.686], [7.707, 5.006, 14.784], [7.607, 3.772, 22.796], [0.148, 1.878, 19.888], [6.138, 0.397, 21.384], [1.612, 5.946, 19.904], [9.949, 4.071, 13.861], [6.368, 2.211, 23.279], [8.999, 5.504, 22.808], [3.524, 0.399, 21.435], [3.726, 5.486, 23.32], [0.292, 9.093, 17.765], [2.4, 0.595, 23.082], [9.959, 5.362, 16.421], [8.322, 6.622, 16.187], [2.172, 1.829, 15.321], [3.595, 0.978, 17.652], [5.076, 3.811, 17.838], [0.444, 0.759, 14.974], [4.332, 10.28, 13.896], [7.171, 2.865, 16.183], [4.83, 5.213, 15.649], [7.475, 5.1, 11.68], [9.96, 3.123, 17.466], [3.171, 3.67, 16.019], [1.369, 4.582, 13.493], [8.818, 7.368, 14.053], [2.107, 5.361, 15.242], [6.012, 3.783, 14.607], [3.75, 7.128, 17.518], [2.377, 7.291, 15.948], [8.872, 5.595, 13.007], [8.591, 1.3, 12.668], [0.471, 6.144, 12.273]]}, "run_times": ["melt and quench of 2 cells with the learned potential PET-MAD, 64 runs (164 atoms): 2,206 to 5,253 s each on 4 vCPUs (AMD EPYC, Intel Xeon).", "r²SCAN relaxation, 128 runs (164 atoms): 121 to 874 s each on 16 vCPUs (AMD EPYC, Intel Xeon).", "HSE06 single point, 4 runs (164 atoms): 380 to 559 s each on 16 vCPUs (AMD EPYC)."]}